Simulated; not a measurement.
{"formula": "K2NbBr6", "space_group": "P2_1/c", "property": "effective masses", "method": {"name": "r²SCAN+rVV10 without spin–orbit coupling or phonons, as the bare bands' conductivity masses, averaged over each edge's carriers at 300 K", "program": "The DFT code and BoltzTraP2 26.3.1"}, "notes": ["A carrier's mass is the harmonic mean over directions.", "The distance to the next band is the least at one k-point, among the states within 0.1 eV of the edge.", "A density-of-states mass is that of one band with both spins which would hold as many carriers.", "Spin–orbit coupling splits a degenerate valence top, and can make the holes' density-of-states mass lighter.", "The moments are held in their order, which a real crystal may have lost at 300 K. Another order, even of nearly the same energy, can halve or double a heavy mass.", "Coordinates of k are in the reciprocal axes of the conventional cell.", "The remaining notes are on the crystal's structure and ground state.", "Without a U, the gap in r²SCAN+rVV10 of a compound with moments on an open d shell can be several times too narrow.", "r²SCAN+rVV10 can choose the wrong magnetic order, or give one to a crystal that really has none."], "caution": "Some of these results are doubtful; see the notes after them.", "values": {"electron_mass_mₑ": 3.9, "electron_masses_by_direction_mₑ": {"at 11° from the normal to the ab plane": 3.0, "along b": 4.4, "at 11° from a": 4.9}, "electron_density_of_states_mass_mₑ": 2.6, "effective_density_of_conduction_states_at_300_K_per_cm3": 1e+20, "conduction_bottom_at": "Γ", "distance_to_the_next_conduction_band_of_its_spin_eV": 0.0, "distance_to_the_conduction_bottom_of_the_other_spin_eV": 0.47, "hole_mass_mₑ": 3.5, "hole_masses_by_direction_mₑ": {"along b": 2.7, "at 5° from the normal to the bc plane": 3.2, "at 5° from c": 5.7}, "hole_density_of_states_mass_mₑ": 2.8, "effective_density_of_valence_states_at_300_K_per_cm3": 1.2e+20, "valence_top_at": "zone-boundary point k = (0.5, 0.5, −1)", "distance_to_the_next_valence_band_of_its_spin_eV": 0.0, "distance_to_the_valence_top_of_the_other_spin_eV": 1.85}, "structure": {"cell": {"a": 7.34, "b": 7.575, "c": 12.518, "beta": 125.99}, "sites": [["K", "4e", 0.2669, 0.0661, 0.7497], ["Nb", "2a", 0, 0, 0], ["Br", "4e", 0.1789, 0.0021, 0.2478], ["Br", "4e", 0.2307, 0.718, 0.0338], ["Br", "4e", 0.3214, 0.1966, 0.0369]], "relaxed_in": "r²SCAN+rVV10", "starting_structure": "a calculated one from the Alexandria database"}, "ground_state": {"method": "r²SCAN+rVV10", "program": "dft", "energy_above_hull_meV_per_atom": 0, "magnetic_order": "ferromagnetic"}, "notes_on_the_results": {"notes": ["Two bands of one spin meet at the valence top, to within 5 meV.", "The gap of these bands, 0.34 eV, is well under HSE06's, 1.38, so their edges may be other states than the real ones, or have other shapes."], "on_the_method": {"known_error": "We have no test on magnets or on bands as narrow as its electrons' and holes', whose masses depend strongly on the functional, and whose real carriers often hop as small polarons."}}, "run_times": {"this_property": ["r²SCAN+rVV10 single point with band energies, 6 runs (18 atoms, 80 k-points, spin-polarised): from 58 s (bands at 1 k-point) to 2.8 min (bands at 320 k-points) on 16 vCPUs (Intel Xeon), summing to 9.7 min.", "BoltzTraP2, band interpolation and Boltzmann transport (18 atoms, 8 bands, 485 irreducible k-points): 5 s on 4 vCPUs (AMD EPYC).", "Together these used 2.6 vCPU-hours."]}}